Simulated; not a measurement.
{"formula": "MgIn2Sn", "space_group": "P4/mmm", "property": "optical response and colour of a metal", "method": {"name": "r²SCAN", "program": "dft", "known_error": "In our tests on 21 metals, its reflectance near 633 nm missed the measured one by 4 percentage points in the median, but by 19 to 28 in copper, TiN and AuAl₂, and in an earlier test by 38 in VN."}, "notes": ["The spectrum is that of independent particles, without local fields or spin–orbit coupling. The free electrons' damping isn't calculated, but taken as 0.1 eV. The transitions between bands are smeared by 0.1 eV, and their lifetimes, which would smooth peaks and dips, are left out.", "A reflectance is a flat surface's at normal incidence, and the colour is that of its mirror reflection in daylight. They and ε are means over polarisations. The film is free-standing and has that mean ε, and the sunlight is AM1.5G. The sphere is far smaller than the wavelength, and a value for a range is a mean over photon energy.", "The lowest plasmon is taken as the first energy at which ε₁ rises through zero with an ε₂ under 2, or under 5 if that zero is sharp. The strongest peak of energy loss can lie far higher. Over 8 eV ε₁ often grazes zero, so the plasmon can be many eV wide, and another zero could have counted. Its energy hasn't been tested against measurement.", "The remaining notes are on the crystal's structure and ground state.", "r²SCAN puts grey tin, the reference for Sn, about 0.1 eV per atom too far below white tin, the metal (against the real difference in Mehl et al., arXiv:2010.07168). So a metal's formation energy can be about 0.1 eV too high for each Sn atom, as our fit to measured intermetallics also finds, with a wide scatter. That changes its energy above the hull only where elemental Sn is a competing phase."], "structure": {"cell": {"a": 4.48, "c": 4.926}, "sites": [["Mg", "1a", 0, 0, 0], ["In", "2e", 0, 0.5, 0.5], ["Sn", "1c", 0.5, 0.5, 0]], "relaxed_in": "r²SCAN", "starting_structure": "a calculated one from the Alexandria database"}, "values": {"unscreened_plasma_energy_of_free_electrons_eV": 9.08, "least_unscreened_plasma_energy_over_polarisations_eV": 8.69, "polarisation_of_plasmon_and_onset": "along c", "lowest_plasmon_eV": 11.77, "interband_onset_eV": null, "reflectance_percent": {"450 nm": 85, "550 nm": 87, "633 nm": 84, "650 nm": 84}, "permittivity_at_633_nm": {"ε1": -35, "ε2": 23}, "interband_ε2": {"0.5 eV": 97, "0.75 eV": 68, "1 eV": 85, "1.25 eV": 43, "1.5 eV": 28, "2 eV": 21, "3 eV": 6.9, "5 eV": 1.4}, "plasmonic_quality_−ε1/ε2_at_633_nm": 1.5, "colour_CIELAB": {"L*": 94, "a*": -1, "b*": 1, "C*": 2}, "sunlight_absorbed_by_an_opaque_piece_percent": 13, "daylight_through_a_10_nm_film_percent": 13, "width_of_hyperbolic_range_eV": 0.0, "absorption_of_a_small_sphere_in_water_um2_per_um3": {"400 to 700 nm": 5.1, "700 to 1350 nm": 1.3}, "mean_interband_ε2_from_800_to_2500_nm": 63}, "ground_state": {"method": "r²SCAN", "program": "dft", "energy_above_hull_meV_per_atom": 88, "magnetic_order": "none"}, "notes_on_the_results": {"notes": ["The free electrons' plasma energy is 9.08 eV (8.7 across c and 9.8 along c). The plasmon is given for light polarised along c, where the crystal conducts best. With the transitions between bands, the lowest plasmon lies at 11.77 eV, where that polarisation's ε₁ rises through zero and ε₂, with the free electrons' part, is 0.09.", "For light polarised along c, the ε₂ of the transitions between bands is already over 1 at 0.3 eV, the lowest energy that is looked at, so no onset is given. A clear window, in which it stays under 1 just above the plasmon, is looked for only where the plasmon lies under 5 eV.", "At 633 nm, by axis, ε is −31 + 28i across c and −41 + 14i along c. Depending on the polarisation, it reflects 81% across c and 91% along c, a contrast of 10 points.", "The absorption of a small sphere of it in water has no strong, clear peak between 0.5 and 5 eV, but rises to 68 μm² per μm³ by 5 eV. The sphere's plasmon needs ε₁ near −3.5 and a small ε₂."]}, "run_times": {"this_property": ["r²SCAN single point with independent-particle optics (4 atoms, 588 k-points, 294-point k-mesh for the optics, 56 bands, k·p interpolation between the k-points): 26 s on 4 vCPUs (AMD EPYC)."]}}